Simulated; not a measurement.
{"formula": "RbPHS3", "space_group": "C2/m", "property": "electric field gradients and quadrupole couplings", "method": {"name": "r²SCAN", "program": "dft", "known_error": "In our tests on 74 crystals, 83 quadrupole couplings of various elements lay typically 10% from the measured ones, and within 25% four times in five, though small ones can be far off."}, "notes": ["The gradients are for atoms at rest. Vzz is the tensor's principal value of largest size. A coupling is the size of eQVzz/h, for the isotope's tabulated quadrupole moment Q (Stone, IAEA, INDC(NDS)-0833, 2021). A site's number counts its element's sites in the structure's order.", "Our tests had no ²H.", "The remaining notes are on the crystal's structure and ground state.", "The gap in r²SCAN is typically 20 to 30% too narrow, by our tests."], "values": {"sites": {"Rb": {"Vzz_1e21_V_per_m2": 1.55, "asymmetry": 0.1, "Vzz_axis": "along c", "isotope": "87Rb", "quadrupole_coupling_size_MHz": 4.99, "highest_NQR_line_MHz": 2.5}, "P": {"Vzz_1e21_V_per_m2": -1.79, "asymmetry": 0.75}, "H": {"Vzz_1e21_V_per_m2": 0.36, "asymmetry": 0.32, "isotope": "2H", "quadrupole_coupling_size_MHz": 0.025, "highest_NQR_line_MHz": 0.021}, "S1": {"Vzz_1e21_V_per_m2": 19.3, "asymmetry": 0.18, "isotope": "33S", "quadrupole_coupling_size_MHz": 32.4, "highest_NQR_line_MHz": 16.3}, "S2": {"Vzz_1e21_V_per_m2": 17.3, "asymmetry": 0.8, "isotope": "33S", "quadrupole_coupling_size_MHz": 29.0, "highest_NQR_line_MHz": 16.0}}}, "structure": {"cell": {"a": 12.401, "b": 7.127, "c": 6.65, "beta": 103.97}, "sites": [["Rb", "4i", 0.1966, 0, 0.6951], ["P", "4i", 0.4721, 0, 0.3249], ["H", "4g", 0, 0.2741, 0], ["S", "4i", 0.3077, 0, 0.2341], ["S", "8j", 0.0476, 0.2618, 0.2523]], "relaxed_in": "r²SCAN", "starting_structure": "a calculated one from the Alexandria database"}, "ground_state": {"method": "r²SCAN", "program": "dft", "energy_above_hull_meV_per_atom": 0, "magnetic_order": "none"}, "run_times": {"this_property": ["r²SCAN single point with electric field gradients (12 atoms, 135 k-points): 13 s on 4 vCPUs (Intel Xeon)."]}}